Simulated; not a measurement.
{"formula": "KLa2NbO6", "space_group": "C2/m", "property": "Seebeck coefficient against doping and temperature", "of": {"carriers": "electrons"}, "method": {"name": "Boltzmann equation at a constant relaxation time, on r²SCAN's bands with spin–orbit coupling", "program": "The DFT code and BoltzTraP2 26.3.1", "known_error": "In our only tests with gaps over 1 eV in r²SCAN, on three oxides and TiCoSb, whose gaps reach 2.2 eV, it fell short of all 14 measured coefficients, typically by a third. Our checks add no k-points between the lines that a note describes, so a value can occasionally be off by several times what they show, above all where many bands cross near an edge, as in a supercell."}, "notes": ["Each mass is that of one parabolic band with as many electrons and the same conductivity or Seebeck coefficient.", "The values without an axis are for grains of all orientations side by side. In so low a symmetry the axes are the conductivity's principal ones, which are found anew at each doping and temperature.", "While one sign of carrier conducts, the coefficient depends on how the relaxation time changes with energy, and not on its length. The second set of values has scattering in proportion to the density of states, which in doped crystals missed measurements by more, nearly always falling short, and sometimes had the wrong sign.", "The highest power factor is sought among the dopings of 10¹⁷ to 10²¹ per cm³ that give the coefficient the carriers' own sign, and leave the Fermi level within 0.5 eV of the gap.", "Doping only moves the Fermi level in the static crystal's bands, which is crude at 10²¹ per cm³. Phonon drag and polarons are left out, and whether the crystal can be so doped or so heated isn't calculated.", "The remaining notes are on the crystal's structure and ground state.", "In a wide-gap oxide of Ti, V, Nb, Ta, Mo or W, the gap in r²SCAN is typically 0 to 15% below the measured edge of absorption, by our tests."], "structure": {"cell": {"a": 12.763, "b": 5.788, "c": 8.9, "beta": 106.1}, "sites": [["K", "4i", 0.1149, 0, 0.4818], ["La", "4i", 0.1299, 0, 0.9279], ["La", "4i", 0.4105, 0, 0.7931], ["Nb", "4i", 0.3411, 0, 0.2973], ["O", "4g", 0, 0.2524, 0], ["O", "4i", 0.3224, 0, 0.4942], ["O", "8j", 0.0489, 0.2702, 0.7058], ["O", "8j", 0.2375, 0.2307, 0.1691]], "relaxed_in": "r²SCAN", "starting_structure": "a calculated one from the Materials Project"}, "values": {"net_doping_per_cm3": [1e+18, 1e+19, 1e+20, 1e+21], "seebeck_coefficient_microvolt_per_K": {"300 K": [-649, -450, -253, -74], "600 K": [-711, -513, -315, -121], "900 K": [-748, -550, -352, -156]}, "seebeck_coefficient_with_scattering_by_density_of_states_microvolt_per_K": {"300 K": [-625, -427, -230, -61], "600 K": [-689, -490, -293, -100], "900 K": [-724, -525, -327, -130]}, "seebeck_coefficient_by_axis_microvolt_per_K": {"best conducting": {"300 K": [-654, -456, -259, -81], "600 K": [-719, -521, -323, -130], "900 K": [-755, -557, -358, -162]}, "second": {"300 K": [-627, -429, -230, -46], "600 K": [-680, -481, -283, -94], "900 K": [-721, -523, -325, -133]}, "third": {"300 K": [-664, -466, -270, -68], "600 K": [-714, -516, -316, -103], "900 K": [-741, -542, -343, -141]}}, "conductivity_over_relaxation_time_1e18_per_ohm_m_s": {"300 K": [0.0099, 0.099, 0.97, 8.1], "600 K": [0.008, 0.08, 0.79, 6.7], "900 K": [0.0063, 0.063, 0.62, 5.4]}, "conductivity_over_relaxation_time_by_axis_1e18_per_ohm_m_s": {"best conducting": {"300 K": [0.02, 0.2, 2.0, 17], "600 K": [0.017, 0.17, 1.7, 15], "900 K": [0.014, 0.14, 1.4, 12]}, "second": {"300 K": [0.0071, 0.071, 0.68, 4.2], "600 K": [0.0046, 0.046, 0.44, 3.2], "900 K": [0.0031, 0.031, 0.31, 2.4]}, "third": {"300 K": [0.0027, 0.027, 0.27, 2.6], "600 K": [0.0024, 0.024, 0.24, 2.0], "900 K": [0.0019, 0.019, 0.18, 1.5]}}, "fermi_level_above_the_conduction_band_bottom_eV": {"300 K": [-0.14, -0.08, -0.02, 0.09], "600 K": [-0.33, -0.21, -0.08, 0.07], "900 K": [-0.54, -0.36, -0.18, 0.03]}, "conductivity_mass_in_electron_masses": {"300 K": [2.8, 2.8, 2.9, 3.5], "600 K": [3.5, 3.5, 3.6, 4.2], "900 K": [4.4, 4.5, 4.5, 5.2]}, "seebeck_mass_in_electron_masses": {"300 K": [3.3, 3.3, 3.2, 2.5], "600 K": [2.7, 2.7, 2.7, 2.3], "900 K": [2.4, 2.4, 2.4, 2.2]}, "highest_power_factor_over_relaxation_time_1e10_W_per_m_K2_s": {"300 K": 7.4, "600 K": 12, "900 K": 14}, "doping_at_that_power_factor_per_cm3": {"300 K": 3e+20, "600 K": 5e+20, "900 K": 7e+20}, "seebeck_coefficient_at_that_power_factor_microvolt_per_K": {"300 K": -171, "600 K": -181, "900 K": -188}, "gap_of_these_bands_eV": 4.22}, "ground_state": {"method": "r²SCAN", "program": "dft", "energy_above_hull_meV_per_atom": 0, "magnetic_order": "none"}, "notes_on_the_results": {"notes": ["The bands have a gap of 4.22 eV, against a gap of 4.22 eV without spin–orbit coupling. r²SCAN puts empty f bands too low and filled ones too high, so these results would be unreliable if the narrow f bands of La lay near a band edge, which this calculation doesn't tell.", "Within 0.3 eV of their bottom, the conduction bands have minima at the zone-boundary point k = (1, 0, 0) (one valley) and at a point near k = (0.44, 0, −0.54) (2 valleys, 0.24 eV higher). Here k is in the reciprocal axes of the conventional cell. Valleys with a barrier of under 15 meV between them count as one. Where two bands cross, the interpolation can make the crossing look like a valley.", "The sums count the calculated bands' states within 1.2 eV of the band edges, with BoltzTraP2's limit on the Fermi function's argument (fd._FD_XMAX) set to 60. For the second set, our script finds the mean squared velocity at each energy in bins of 0.005 meV, on up to eight randomly shifted k-meshes.", "BoltzTraP2 interpolated the bands from 324 k-points that symmetry leaves distinct, and misses further points near the edges by about 1 meV. The crystal's lattice planes lie up to 8.6 Å apart, so each k-point near a band edge was put on a line of 12 across the zone, at right angles to those planes. As a check, the sums were repeated with lines of half as many, and with a Fourier series that is smoother from one line to the next, each time with other random shifts. That changes the given tables of Seebeck coefficients and conductivities by 1% or less, with a coefficient's size taken as at least 86 μV/K and at most 500."]}, "run_times": {"this_property": ["r²SCAN+SOC single point with band energies, 2 runs (20 atoms, 30 k-points): 37 s (bands at 50 k-points) and 48 s (bands at 88 k-points) on 16 vCPUs (AMD EPYC).", "r²SCAN+SOC single point with band energies (20 atoms, 30 k-points, bands at 220 k-points): 3.2 min on 16 vCPUs (Intel Xeon).", "BoltzTraP2, band interpolation and Boltzmann transport, 3 runs (20 atoms, 23 bands): from 25 s (166 irreducible k-points) to 29 s (324 irreducible k-points) on 4 vCPUs (AMD EPYC), summing to 81 s.", "BoltzTraP2, band interpolation and search for valleys (20 atoms, 23 bands, 110 irreducible k-points): 2 s on 4 vCPUs (Intel Xeon).", "Together these used 79 vCPU-minutes."]}}